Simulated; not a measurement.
{"formula": "Y4Co3", "space_group": "R-3m", "property": "plasma frequency and Fermi velocity", "method": {"name": "r²SCAN", "program": "The DFT code and BoltzTraP2 26.3.1", "known_error": "In our tests on 28 metals, its plasma frequencies missed the measured ones by 13% in the median and were mostly too high, most of all in the magnets Fe and FeSn, at 1.7 and 2.6 times the measured."}, "notes": ["BoltzTraP2 interpolated the bands from 490 irreducible k-points. The sums over the Fermi surface are at 300 K, without spin–orbit coupling, averaged over magnetic domains. The plasma frequency is Drude's, unscreened. All electrons are taken to have one mean free path λ, which isn't calculated. Correlations that make electrons heavier are left out.", "These are the figures of the magnetic order that is given, and can change much with that order.", "The remaining notes are on the crystal's structure and ground state.", "r²SCAN puts the magnetic metals Cr, Fe and Co too low in energy beside many of their compounds, so one that has been made can seem unstable, most of all where that element is among its competing phases.", "r²SCAN can give a metal moments that are too large, or that the real one lacks, and can choose the wrong order."], "caution": "The crystal's structure or ground state is in some doubt; see the notes after the results.", "values": {"plasma_frequency_eV": 2.07, "rms_fermi_velocity_1e5_m_per_s": 3.53, "resistivity_times_mean_free_path_1e-16_ohm_m2": 43.7, "lowest_plasma_frequency_eV": 1.81, "highest_plasma_frequency_eV": 2.19, "resistivity_times_mean_free_path_along_best_axis_1e-16_ohm_m2": 38.7, "resistivity_times_mean_free_path_along_worst_axis_1e-16_ohm_m2": 59.0}, "structure": {"cell": {"a": 4.764, "c": 23.236}, "sites": [["Y", "6c", 0, 0, 0.1252], ["Y", "6c", 0, 0, 0.376], ["Co", "3a", 0, 0, 0], ["Co", "6c", 0, 0, 0.2525]], "relaxed_in": "r²SCAN", "starting_structure": "a guess, made by putting other elements into a known structure and scaling its cell"}, "ground_state": {"method": "r²SCAN", "program": "dft", "energy_above_hull_meV_per_atom": 95, "magnetic_order": "antiferromagnetic"}, "notes_on_the_results": {"notes": ["The plasma frequency is 2.19 eV in the ab plane and 1.81 along c, with a root mean square of 2.07. On their own k-mesh, these sums have 0.29 states per eV and atom at the Fermi level.", "The resistivity times λ is 38.7 × 10⁻¹⁶ Ω m² in the ab plane and 59.0 along c, with a harmonic mean of 43.7.", "The remaining notes are on the crystal's structure and ground state.", "In its magnetic order, a distortion strains the crystal by up to 1.0% and shifts atoms by up to 0.03 Å, which is averaged out in the structure that is given."]}, "run_times": {"this_property": ["r²SCAN single point with band energies, 6 runs (14 atoms, 288 k-points, spin-polarised): from 19 s (bands at 75 k-points) to 1.9 min (bands at 200 k-points) on 16 vCPUs, summing to 6.1 min.", "BoltzTraP2, band interpolation and Boltzmann transport, 3 runs (14 atoms, 16 bands): from 4 s (75 irreducible k-points) to 5 s (490 irreducible k-points) on 4 vCPUs (AMD EPYC), summing to 13 s.", "Together these used 99 vCPU-minutes."]}}